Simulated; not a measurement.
{"material": "amorphous SiO₂/largely crystalline HfO₂ with an oxide layer of 75% P and 25% Pr", "family": "dipole layers between amorphous silica and largely crystalline hafnia", "design": {"dopant": "P", "codopant": "Pr", "share": 25}, "added_cations_1e14_per_cm2": {"P": 5.44, "Pr": 1.81}, "method": "Learned potentials made this structure. NEP89 quenched the two films, and PET-MAD relaxed them, and then, with every mass set to 25 u, melted the middle of the stack at 5000 K, held it at 3200 K for 4.5 ps, cooled it to 1400 K in 9 ps and then to 100 K, and relaxed it. r²SCAN in our DFT code at 500 eV (PAW, Γ point, dipole correction) then relaxed it for up to 12 steps, towards 0.12 eV/Å. Atoms tagged 0 stayed where the potentials put them, and those tagged 2 moved as one body. The undoped stacks' and crystalline oxides' values were calculated beforehand in our DFT code, with the same PAW files. A threshold shift is the vacuum step of a blank, which is the same stack with a layer of HfO₂, less this stack's. The learned potential is poor for open 4f shells, so it melted La in place of Pr, and only the DFT relaxation tells the two apart. There Pr is trivalent, with its 4f electrons held in the core, so their levels are left out of the gap. In trials with P alone, no chain of bonds joined the silica to the hafnia in 3 of 16 cells. The shift of such a cell is that of two separate faces with the oxide between them, and not of a bonded gate stack.", "check_against_measurements": "This method missed its check: for six elements, differences between mean shifts were 0.32 V off, where 0.25 was allowed and predicting no change gives 0.44. That supports a large change's direction, and not its size. The other quantities are unchecked. No measured shift was compared for P. No measured shift was compared for Pr.", "limits": "There is no silicon channel, gate metal or fixed charge, and the layer was put at the interface by hand. The potentials have no explicit long-range electrostatics. PET-MAD's energies favour large dipoles more than r²SCAN's do, so it probably exaggerates differences between layers. The slab's free faces can set its gap. The melt's height is fixed by an assumed volume for each oxide, which the added thickness mostly repeats.", "note": "This is one small glass. Its step scatters from glass to glass by 0.6 to 1.2 V, depending on the layer, so only the mean of many is a prediction. A state's shares are as our DFT code divides it among the atoms, and another division would give other shares.", "caution": "Some of these results are doubtful; see the notes after them.", "zero_of_the_shifts": "The blank only adds HfO₂ to HfO₂, which should shift nothing, yet its vacuum step lies 0.26 ± 0.05 V from that of the stack with no layer, for an unknown cause. So the zero of these shifts is unsure by about that much, and those from the blank were mostly more negative than the measured ones.", "threshold_shift_of_all_cells_V": {"mean": -0.481, "standard_error": 0.098, "cells": 127, "mean_from_the_stack_with_no_layer": -0.208}, "r2SCAN": {"vacuum_step_hafnia_less_silica_eV": -1.099, "slab_gap_eV": 3.891, "highest_filled_state_shares": {"O": 0.95, "Si": 0.0, "Hf": 0.05, "Pr": 0.0, "P": 0.0}, "lowest_empty_state_shares": {"O": 0.43, "Si": 0.0, "Hf": 0.57, "Pr": 0.0, "P": 0.0}, "threshold_shift_V": -0.546, "largest_force_left_eV_per_angstrom": 0.068, "dopants": {"P": {"effective_coordination_number": 3.94, "oxygen_bond_angstrom": 1.534, "share_of_its_oxygens_on_Si": 0.12, "share_of_its_oxygens_on_Hf": 0.62}, "Pr": {"effective_coordination_number": 5.22, "oxygen_bond_angstrom": 2.39, "share_of_its_oxygens_on_Si": 0.0, "share_of_its_oxygens_on_Hf": 0.45}}, "Si_O_Si_bridges": 46, "oxygens_on_one_Si": 4, "O_O_bonds": 0}, "structure_from_the_learned_potentials": {"cell_angstrom": [10.5, 10.5, 30.0], "elements": "O O O O O O Si Si Si O O O Si O Si Si Si Si O O O O O Si O O O Si O O Si O O O Si O O O Si O O Si O O O O O Si Si O Si O O O O O Si O O Si O Si O Si Si Si O O Si O O O O Hf Hf O Hf Hf O O Hf O O O Hf O O O O O O O Hf O Hf O O O O O Hf Hf O O O Hf Hf Hf O Hf O Hf O O O Hf O Hf O O O O O Hf O O O O O Hf O O Hf O Hf O O O Hf O O Hf Hf O O O O Pr O P Pr O O O O O O O P P O O O O O O P O P P", "tags": "11001100000011010001100001110101101101101100000100001011100001010101011112222112122221212122212121222122211211112112121221211112221211111111221211111111111111111111111111", "positions_angstrom": [[10.409, 5.713, 12.493], [3.358, 5.4, 10.77], [2.245, 6.961, 5.917], [9.739, 0.756, 5.13], [0.875, 1.221, 11.086], [7.381, 10.007, 9.864], [4.377, 3.445, 6.698], [8.325, 4.834, 6.478], [2.793, 5.748, 6.845], [3.972, 4.904, 6.066], [1.731, 2.239, 8.768], [9.006, 8.667, 5.458], [5.139, 0.225, 12.129], [4.103, 9.552, 12.565], [6.05, 4.673, 8.706], [7.876, 0.063, 11.326], [5.438, 9.182, 6.534], [8.047, 7.608, 6.255], [8.058, 1.578, 6.901], [0.74, 3.937, 10.625], [3.62, 7.945, 10.402], [2.16, 9.079, 7.667], [0.265, 2.458, 6.707], [9.608, 6.411, 8.489], [4.755, 3.789, 8.258], [7.02, 3.717, 9.615], [3.285, 7.024, 12.77], [0.488, 10.119, 11.192], [3.973, 8.956, 5.859], [8.749, 4.022, 11.452], [6.451, 1.424, 6.778], [7.755, 1.679, 11.242], [4.466, 4.364, 12.974], [10.213, 9.863, 7.337], [10.028, 4.927, 11.125], [9.529, 2.42, 9.507], [1.187, 9.284, 5.26], [5.52, 6.02, 9.453], [4.625, 2.969, 13.867], [9.506, 5.06, 7.591], [9.588, 6.047, 10.05], [3.34, 5.417, 12.409], [5.422, 9.258, 8.177], [1.712, 4.614, 7.317], [3.032, 2.526, 6.584], [6.487, 8.022, 6.128], [5.645, 2.652, 6.066], [3.942, 6.492, 9.678], [9.346, 2.083, 6.041], [3.34, 6.514, 8.158], [2.411, 8.58, 6.131], [6.914, 4.845, 7.325], [6.685, 10.206, 12.384], [8.411, 7.38, 7.864], [0.417, 9.524, 9.729], [9.419, 10.116, 11.78], [0.616, 2.428, 9.983], [0.404, 7.352, 8.26], [8.251, 6.157, 5.541], [1.647, 2.975, 7.339], [6.047, 0.08, 5.975], [3.128, 8.427, 11.921], [5.942, 1.275, 8.311], [8.213, 2.946, 10.374], [10.173, 9.781, 5.716], [5.909, 10.423, 9.222], [8.738, 3.546, 5.557], [4.969, 0.306, 10.494], [0.667, 8.96, 8.281], [5.821, 3.121, 14.922], [1.624, 9.19, 11.941], [4.809, 1.644, 12.883], [3.634, 0.491, 19.352], [2.089, 4.398, 23.338], [9.086, 4.392, 23.344], [0.338, 0.256, 23.046], [0.343, 6.981, 24.439], [7.327, 6.918, 20.864], [6.304, 1.042, 16.745], [7.34, 5.507, 23.059], [8.728, 10.129, 19.312], [7.34, 0.258, 23.053], [5.592, 5.837, 24.87], [0.322, 2.978, 22.855], [3.839, 1.728, 24.439], [9.175, 3.165, 21.123], [2.088, 0.588, 24.856], [10.162, 1.394, 19.124], [5.586, 3.026, 24.823], [10.212, 8.754, 19.106], [2.098, 8.281, 24.802], [3.856, 8.23, 22.85], [0.334, 1.729, 24.438], [7.42, 1.005, 19.945], [3.847, 6.983, 24.438], [5.177, 10.052, 21.245], [9.093, 8.278, 24.816], [8.984, 2.538, 16.302], [2.093, 5.841, 24.862], [2.081, 3.028, 24.805], [5.593, 9.643, 23.334], [0.4, 7.941, 20.655], [9.089, 0.583, 24.864], [3.842, 0.258, 23.044], [5.597, 8.279, 24.814], [7.305, 2.894, 20.358], [6.488, 7.963, 17.755], [5.592, 4.392, 23.346], [2.082, 8.746, 17.638], [3.96, 1.402, 21.11], [1.068, 3.953, 19.029], [6.965, 3.165, 16.603], [5.584, 0.583, 24.862], [8.388, 7.356, 16.866], [3.291, 4.991, 19.212], [7.337, 1.729, 24.446], [6.511, 5.005, 20.719], [9.088, 9.642, 23.337], [1.974, 1.586, 21.202], [9.096, 5.836, 24.868], [3.847, 2.979, 22.857], [2.18, 9.01, 21.045], [3.844, 5.505, 23.054], [4.069, 8.884, 20.166], [7.639, 5.042, 16.365], [5.185, 6.55, 17.525], [7.432, 8.525, 19.562], [9.08, 3.026, 24.822], [7.335, 2.976, 22.861], [2.091, 9.647, 23.33], [9.23, 6.836, 21.094], [0.339, 5.504, 23.053], [5.253, 5.26, 19.03], [8.149, 3.297, 18.538], [0.027, 1.599, 21.149], [5.709, 3.641, 18.024], [9.508, 10.175, 21.235], [5.268, 2.728, 20.657], [4.397, 0.491, 17.521], [5.196, 7.201, 20.21], [0.337, 8.229, 22.853], [7.345, 6.983, 24.445], [10.027, 3.057, 17.969], [7.346, 8.227, 22.856], [2.004, 4.474, 21.277], [8.304, 10.179, 17.301], [7.487, 6.06, 18.678], [1.523, 6.467, 16.886], [2.045, 4.771, 13.141], [1.907, 4.919, 19.86], [10.196, 1.394, 14.766], [9.779, 5.324, 17.646], [2.019, 8.109, 15.287], [3.466, 2.267, 17.14], [5.015, 9.229, 18.335], [3.177, 2.709, 14.706], [2.889, 4.61, 16.349], [1.162, 2.776, 16.319], [2.672, 3.129, 16.165], [0.579, 4.876, 13.667], [3.406, 10.149, 16.05], [7.977, 0.404, 14.91], [0.934, 10.307, 15.875], [0.021, 3.472, 13.67], [1.342, 6.364, 19.695], [6.433, 9.169, 16.039], [7.306, 10.418, 16.16], [0.47, 5.644, 14.935], [2.074, 9.329, 16.208], [8.392, 5.924, 17.37]]}, "structure_after_r2SCAN": {"cell_angstrom": [10.5, 10.5, 30.0], "elements": "O O O O O O Si Si Si O O O Si O Si Si Si Si O O O O O Si O O O Si O O Si O O O Si O O O Si O O Si O O O O O Si Si O Si O O O O O Si O O Si O Si O Si Si Si O O Si O O O O Hf Hf O Hf Hf O O Hf O O O Hf O O O O O O O Hf O Hf O O O O O Hf Hf O O O Hf Hf Hf O Hf O Hf O O O Hf O Hf O O O O O Hf O O O O O Hf O O Hf O Hf O O O Hf O O Hf Hf O O O O Pr O P Pr O O O O O O O P P O O O O O O P O P P", "tags": "11001100000011010001100001110101101101101100000100001011100001010101011112222112122221212122212121222122211211112112121221211112221211111111221211111111111111111111111111", "positions_angstrom": [[10.505, 5.719, 12.447], [3.365, 5.431, 10.692], [2.245, 6.961, 5.917], [9.739, 0.756, 5.13], [0.891, 1.226, 11.092], [7.411, 10.014, 9.833], [4.377, 3.445, 6.698], [8.325, 4.834, 6.478], [2.793, 5.748, 6.845], [3.972, 4.904, 6.066], [1.731, 2.239, 8.768], [9.006, 8.667, 5.458], [5.188, 0.212, 12.088], [4.13, 9.572, 12.559], [6.05, 4.673, 8.706], [7.906, 0.055, 11.309], [5.438, 9.182, 6.534], [8.047, 7.608, 6.255], [8.058, 1.578, 6.901], [0.748, 3.94, 10.588], [3.662, 7.98, 10.382], [2.16, 9.079, 7.667], [0.265, 2.458, 6.707], [9.608, 6.411, 8.489], [4.755, 3.789, 8.258], [7.025, 3.723, 9.616], [3.326, 7.03, 12.728], [0.511, 10.119, 11.183], [3.973, 8.956, 5.859], [8.77, 4.018, 11.451], [6.451, 1.424, 6.778], [7.752, 1.67, 11.221], [4.631, 4.436, 12.794], [10.213, 9.863, 7.337], [10.046, 4.925, 11.113], [9.532, 2.41, 9.503], [1.187, 9.284, 5.26], [5.545, 6.047, 9.419], [4.873, 3.049, 13.663], [9.506, 5.06, 7.591], [9.581, 6.046, 10.045], [3.431, 5.435, 12.322], [5.422, 9.258, 8.177], [1.712, 4.614, 7.317], [3.032, 2.526, 6.584], [6.487, 8.022, 6.128], [5.645, 2.652, 6.066], [3.974, 6.531, 9.65], [9.346, 2.083, 6.041], [3.34, 6.514, 8.158], [2.411, 8.58, 6.131], [6.914, 4.845, 7.325], [6.716, 10.165, 12.351], [8.411, 7.38, 7.864], [0.469, 9.54, 9.719], [9.443, 10.095, 11.717], [0.619, 2.426, 9.981], [0.404, 7.352, 8.26], [8.251, 6.157, 5.541], [1.647, 2.975, 7.339], [6.047, 0.08, 5.975], [3.167, 8.444, 11.906], [5.942, 1.275, 8.311], [8.219, 2.946, 10.376], [10.173, 9.781, 5.716], [5.936, 10.416, 9.209], [8.738, 3.546, 5.557], [4.981, 0.262, 10.464], [0.667, 8.96, 8.281], [6.162, 3.22, 14.588], [1.654, 9.202, 11.936], [4.928, 1.68, 12.742], [4.045, 0.589, 18.951], [2.563, 4.387, 22.934], [9.56, 4.381, 22.94], [0.811, 0.245, 22.643], [0.816, 6.97, 24.036], [7.775, 7.016, 20.419], [6.802, 1.153, 16.251], [7.814, 5.496, 22.656], [9.268, 10.169, 18.862], [7.814, 0.247, 22.65], [6.065, 5.826, 24.467], [0.795, 2.967, 22.452], [4.312, 1.717, 24.036], [9.698, 3.276, 20.716], [2.561, 0.577, 24.453], [10.662, 1.477, 18.766], [6.06, 3.015, 24.42], [10.746, 8.78, 18.562], [2.571, 8.27, 24.399], [4.33, 8.219, 22.447], [0.807, 1.718, 24.035], [8.091, 1.079, 19.663], [4.321, 6.972, 24.035], [5.549, 10.043, 20.79], [9.566, 8.268, 24.413], [9.414, 2.548, 16.103], [2.567, 5.83, 24.459], [2.554, 3.017, 24.402], [6.066, 9.632, 22.931], [0.818, 8.114, 20.254], [9.562, 0.572, 24.46], [4.315, 0.247, 22.641], [6.071, 8.268, 24.41], [7.784, 2.959, 20.047], [6.967, 8.143, 17.303], [6.066, 4.381, 22.943], [2.912, 8.787, 17.659], [4.42, 1.388, 20.748], [1.56, 4.122, 18.625], [7.421, 3.276, 16.199], [6.057, 0.572, 24.458], [8.878, 7.46, 16.434], [3.765, 5.2, 18.819], [7.81, 1.718, 24.042], [6.933, 5.083, 20.267], [9.562, 9.631, 22.933], [2.417, 1.601, 20.822], [9.569, 5.825, 24.464], [4.32, 2.968, 22.454], [2.633, 9.106, 20.679], [4.318, 5.494, 22.651], [4.433, 8.981, 19.544], [8.162, 5.126, 15.931], [5.661, 6.733, 17.027], [7.962, 8.613, 19.127], [9.553, 3.015, 24.418], [7.808, 2.965, 22.457], [2.564, 9.636, 22.927], [9.671, 6.939, 20.649], [0.812, 5.493, 22.65], [5.728, 5.425, 18.521], [8.5, 3.43, 18.209], [0.506, 1.612, 20.775], [6.086, 3.749, 17.523], [10.081, 10.023, 20.786], [5.779, 2.644, 20.25], [4.925, 0.796, 17.209], [5.675, 7.356, 19.648], [0.81, 8.218, 22.45], [7.818, 6.972, 24.042], [10.413, 3.205, 17.747], [7.82, 8.216, 22.452], [2.548, 4.483, 20.873], [8.695, 10.216, 16.899], [7.886, 6.178, 18.224], [1.839, 6.575, 16.744], [2.166, 4.714, 13.013], [2.406, 5.037, 19.501], [10.745, 1.396, 14.728], [10.189, 5.451, 17.374], [2.345, 8.32, 15.322], [3.804, 2.486, 16.978], [5.66, 9.536, 17.904], [3.469, 2.787, 14.55], [3.209, 4.789, 16.068], [1.503, 2.939, 16.127], [3.004, 3.302, 15.982], [0.729, 4.893, 13.596], [3.87, 10.31, 15.892], [8.556, 0.479, 14.511], [1.429, 10.466, 16.203], [0.155, 3.501, 13.633], [1.801, 6.467, 19.42], [6.916, 9.261, 15.504], [7.773, 10.499, 15.7], [0.727, 5.73, 14.822], [2.592, 9.48, 16.285], [8.834, 6.042, 16.958]]}, "notes_on_the_results": {"known_limit": "Where our DFT code holds a lanthanide's 4f shell in the core, it uses pslibrary's PAW files with an added f projector. That projector was set by agreement with VASP, so a repeat in VASP isn't wholly independent. "}, "run_times": ["melt and quench of 2 cells with the learned potential PET-MAD, 64 runs (170 atoms): 2,153 to 7,219 s each on 4 vCPUs (AMD EPYC, Intel Xeon).", "r²SCAN relaxation in our DFT code, 128 runs (170 atoms): 154 to 1,458 s each on 16 vCPUs (AMD EPYC, Intel Xeon).", "HSE06 single point in our DFT code, 4 runs (170 atoms): 589 to 889 s each on 16 vCPUs (AMD EPYC, Intel Xeon)."]}